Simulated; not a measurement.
{"formula": "Rb2CuAuI6", "space_group": "C2/m", "property": "Mössbauer parameters", "of": {"nucleus": "197Au"}, "method": {"name": "r²SCAN+rVV10", "program": "dft", "known_error": "Those of linear gold(I) were 11 to 38% too small, and those of square-planar gold(III) up to 1.9 mm/s off, most of all where the measured one is near zero."}, "notes": ["Spin–orbit coupling is left out, which can move the gradients at and beside Au and I. In our tests it moved some heavy elements' by next to nothing, and Bi's in Bi₂Se₃ by over half.", "The remaining notes are on the crystal's structure and ground state.", "r²SCAN binds monovalent Cu in halides too weakly against divalent Cu and the metal, by 0.3 to 0.5 eV for each Cu atom in our tests against measurement. So it makes the real CuCl, CuBr and CuI unstable, and halides with less Cu too stable.", "r²SCAN+rVV10 puts Cu's and Ag's filled d levels too high, so such a compound's gap is typically 1 to 2 eV too narrow, and can close."], "structure": {"cell": {"a": 13.433, "b": 7.91, "c": 8.331, "beta": 120.15}, "sites": [["Rb", "4i", 0.2311, 0, 0.7292], ["Cu", "2a", 0, 0, 0], ["Au", "2d", 0, 0.5, 0.5], ["I", "4i", 0.2121, 0, 0.1513], ["I", "8j", 0.0347, 0.2619, 0.3037]], "relaxed_in": "r²SCAN+rVV10", "starting_structure": "a calculated one, made by putting other elements into a structure from the Materials Project or the Crystallography Open Database and relaxing it with the learned potential PET-OMat"}, "values": {"sites": {"Au": {"isomer_shift_mm_per_s": null, "quadrupole_splitting_mm_per_s": 0.8, "Vzz_1e21_V_per_m2": 7.58, "asymmetry": 0.08, "Vzz_axis": "at 88° to its shortest bond (to I)"}}}, "ground_state": {"method": "r²SCAN+rVV10", "program": "dft", "energy_above_hull_meV_per_atom": 12, "magnetic_order": "none"}, "notes_on_the_results": {"notes": ["The parameters are for atoms at rest. Velocities are for the γ ray of 77.3 keV. The splitting has the sign of eQVzz, for the ground level's tabulated quadrupole moment Q of +547 mb (Stone, IAEA, INDC(NDS)-0833, 2021).", "At Au the isomer shift comes out as +0.34 mm/s.", "By Löwdin's projections in the DFT code, Au's d orbitals hold 9.56 electrons, and dxy + dx²−y² − (dxz + dyz)/2 − dz² is −0.33, with z along the axis of Vzz. These counts move charge from anions to cations, so they compare only between sites with like neighbours, and to about 0.03 electron. A positive imbalance makes Vzz more positive, but uneven p orbitals, which aren't counted, often outweigh it.", "The isomer shift is against a source in Pt, from the density at the nucleus by a straight line that is fitted to the measured shifts of 12 sites. It misses those by nearly a fifth of their range, so the shift isn't given as a value."]}, "run_times": {"this_property": ["r²SCAN+rVV10 single point with electric field gradients (10 atoms, 5×5×5 k-mesh): 56 s on 4 vCPUs (Intel Xeon).", "r²SCAN+rVV10 single point (10 atoms, 5×5×5 k-mesh): 23 s on 16 vCPUs (Intel Xeon).", "Together these used 9.9 vCPU-minutes."]}}